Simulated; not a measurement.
{"formula": "TmCrO4", "space_group": "I4_122", "property": "dielectric response", "method": {"name": "r²SCAN+U (U = 1 eV on Cr) finite displacements for the vibrations and the Born charges, by forces and Berry phases, and HSE06 perturbation theory for the electronic permittivity, at 0 K, in its magnetic order", "program": "our DFT code", "known_error": "In our tests of this method on magnetic insulators in which HSE06 gave a value, most of them with a U, the electronic permittivity was typically 5% from the measured one (12 crystals, whose mean errors reached 10%), and the static one typically 7% (15, many measured at room temperature, whose mean errors reached 21%), but no tested crystal had 4f in the core."}, "notes": ["Perturbation theory here doesn't take r²SCAN with spin, so the electronic permittivity is HSE06's, on the same structure.", "The indices and the reflectance, at normal incidence, hold well below the gap and above the vibrations, and the polarisability is by Clausius and Mossotti's relation. A single permittivity is a mean over directions, and the single index and the reflectance follow from the mean electronic permittivity. The principal indices are listed lowest first, and the birefringence is their spread.", "Tensors have x along a and y in the plane of a and b, and a Born tensor is that of the atom at its site's listed position, with a row for each direction of the field.", "The listed frequencies are harmonic, at Γ and transverse, with each degenerate set given once. Stability away from Γ wasn't calculated.", "The static permittivity is for a cell that keeps its shape, so it leaves out any part from a piezoelectric strain.", "The remaining notes are on the crystal's structure and ground state.", "Tm is calculated as trivalent, with its 4f electrons held in the core, so their moment and levels are left out. Its PAW file is pslibrary's, regenerated with an added f projector that was set by agreement with VASP.", "Tm's empty 4f level may really lie below the conduction band, and narrow the gap.", "r²SCAN+U can choose the wrong magnetic order, or give one to a crystal that really has none.", "With a U, an order of the d orbitals can distort a crystal far more than it really does."], "caution": "Some of these results are doubtful; see the notes after them.", "values": {"static_permittivity": 14.2, "electronic_permittivity": 4.13, "ionic_permittivity": 10.1, "refractive_index": 2.03, "principal_refractive_indices": [1.955, 1.955, 2.178], "birefringence": 0.223, "reflectance_below_the_gap": 0.116, "electronic_polarisability_Å3_per_formula_unit": 9.25, "static_permittivity_tensor": [[9.86, 0, 0], [0, 9.86, 0], [0, 0, 23.0]], "electronic_permittivity_tensor": [[3.82, 0, 0], [0, 3.82, 0], [0, 0, 4.74]], "born_charges_e": [{"site": "Tm", "mean": 4.46, "tensor": [[4.18, 0.37, 0], [0.37, 4.18, 0], [0, 0, 5.04]]}, {"site": "Cr", "mean": 3.84, "tensor": [[3.19, -0.75, 0], [-0.75, 3.19, 0], [0, 0, 5.14]]}, {"site": "O", "mean": -2.08, "tensor": [[-0.82, 0.32, -0.11], [0.18, -2.86, 1.16], [0.07, 1.12, -2.54]]}], "infrared_active_frequencies_cm-1": [111, 159, 179, 184, 191, 252, 266, 308, 392, 395, 774, 800, 869], "permittivity_that_each_adds": [0.21, 0.06, 5.02, 2.3, 0.32, 0.02, 0.46, 0.01, 0.04, 0.17, 0.83, 0.56, 0.1], "other_optical_frequencies_cm-1": [93, 120, 238, 268, 326, 382, 429, 448, 804, 822, 907], "highest_polar_longitudinal_frequency_cm-1": 952}, "structure": {"cell": {"a": 7.012, "c": 6.173}, "sites": [["Tm", "4a", 0, 0, 0], ["Cr", "4b", 0, 0, 0.5], ["O", "16g", 0.0047, 0.1848, 0.3237]], "relaxed_in": "r²SCAN+U (U = 1 eV on Cr)", "starting_structure": "a measured one from the Crystallography Open Database"}, "ground_state": {"method": "r²SCAN+U", "program": "our DFT code", "energy_above_hull_meV_per_atom": 0, "magnetic_order_without_4f_moments": "ferromagnetic"}, "notes_on_the_results": {"notes": ["Of the 10.1 that the ions add to the mean permittivity, 5.02 comes from the vibration at 179 cm⁻¹ (kinetic energy 61% O and 33% Tm), 2.30 from that at 184 cm⁻¹ (36% Tm, 34% O and 31% Cr) and 0.83 from that at 774 cm⁻¹ (74% O and 26% Cr). The lowest vibration that adds 0.1 or more is at 111 cm⁻¹ (83% Tm and 12% Cr), and adds 0.21. The polar vibrations' mean frequency, weighted by what each adds and taken over inverse squares, is 196 cm⁻¹.", "The lowest optical vibration's kinetic energy is 99% O, and the highest one's 100% O.", "Where the gap without exact exchange is narrow or closed, as it is here, HSE06's electronic permittivity can be far off.", "For comparison, the crystal was relaxed again and calculated wholly in PBEsol, with a U of 2.8 eV on Cr. Its volume there is 0.8% smaller. Its gap on the k-mesh is then 0.35 eV. That gives a mean electronic permittivity of 6.69 and a static one of 17.3, with the lowest vibration at 89 cm⁻¹. That relaxation, and any run in PBEsol with phonons or Berry phases, count in this record's times, but not in its values.", "The remaining notes are on the crystal's structure and ground state.", "The crystal's structure is within 0.1 Å of space group I4_1/amd.", "The crystal's relaxation began in space group I4_1/amd with 12 atoms in the primitive cell, and didn't keep that symmetry.", "Learned potentials relaxed some other structures of this formula and put them higher, and DFT didn't calculate them, so one may still be lower.", "In our tests on oxides of tetravalent or pentavalent Cr, so narrow a gap in r²SCAN with a U was typically a quarter of HSE06's. So it may be several times too narrow, though the only one that we could set against measurement was too wide."]}, "run_times": {"this_property": ["Our DFT code, r²SCAN+U finite-difference Γ-point phonons with their ground state (12 atoms, 256 k-points, spin-polarised): 6.5 min on 16 vCPUs (AMD EPYC).", "Our DFT code, r²SCAN+U single point with Berry-phase polarisation (12 atoms, 7×7×7 k-mesh, spin-polarised): 27 s on 4 vCPUs (AMD EPYC).", "Our DFT code, r²SCAN+U single point with Berry-phase polarisation, 10 runs (12 atoms, 7×7×7 k-mesh, spin-polarised): 23 to 48 s each on 16 vCPUs (AMD EPYC), summing to 6.1 min.", "Our DFT code, HSE06 single point (12 atoms, 45 k-points, spin-polarised): 1.8 min on 16 vCPUs (AMD EPYC).", "Our DFT code, HSE06 DFPT permittivity and Born charges with their ground state (12 atoms, 45 k-points, spin-polarised): 13 min on 32 vCPUs (AMD EPYC).", "Our DFT code, PBEsol+U single point, 5 runs (12 atoms, spin-polarised): from 6 s (32 k-points, light settings) to 32 s (256 k-points) on 4 vCPUs (AMD EPYC), summing to 64 s.", "Our DFT code, PBEsol+U search for the lowest filling of the orbitals, 2 runs (12 atoms, 3×3×3 k-mesh, spin-polarised, light settings): 7 to 55 s each on 4 vCPUs (AMD EPYC).", "Our DFT code, PBEsol+U relaxation (12 atoms, 5×5×5 k-mesh, spin-polarised, 9 steps): 2.2 min on 4 vCPUs (AMD EPYC).", "Our DFT code, PBEsol+U relaxation (12 atoms, 256 k-points, spin-polarised, 2 steps): 18 s on 16 vCPUs (AMD EPYC).", "Our DFT code, PBEsol+U single point with band energies (12 atoms, 256 k-points, bands at 97 k-points, spin-polarised): 18 s on 16 vCPUs (AMD EPYC).", "Our DFT code, PBEsol+U single point with band energies, 2 runs (12 atoms, 256 k-points, spin-polarised): 30 s (bands at 10 k-points) and 35 s (bands at 39 k-points) on 4 vCPUs (AMD EPYC).", "Our DFT code, PBEsol+U DFPT Γ-point phonons, permittivity and Born charges with their ground state (12 atoms, 256 k-points, 256-point k-mesh for the field's response in a reduced basis, 1,152-point k-mesh for the sum of the electric susceptibility, spin-polarised): 6.3 min on 16 vCPUs (AMD EPYC).", "Together these used 13 vCPU-hours."]}}